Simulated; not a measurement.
{"formula": "AgInCr4S8", "space_group": "F-43m", "property": "electric field gradients and quadrupole couplings", "method": {"name": "r²SCAN", "program": "dft", "known_error": "In our tests on 74 crystals, none a known magnet or with a U, 83 quadrupole couplings lay typically 10% from the measured ones, but small ones can be far off, and in four salts with nearly degenerate d orbitals Fe's Mössbauer splittings were mostly 1.6 to 3 times too large."}, "notes": ["The gradients are for atoms at rest. Vzz is the tensor's principal value of largest size. A coupling is the size of eQVzz/h, for the isotope's tabulated quadrupole moment Q (Stone, IAEA, INDC(NDS)-0833, 2021). A site's number counts its element's sites in the structure's order.", "Spin–orbit coupling is left out, which can move the gradients at and beside In. In our tests it moved some heavy elements' by next to nothing, and Bi's in Bi₂Se₃ by over half.", "The gradients are those of the magnetic state, whose order, uneven filling of the orbitals or slight distortion can give a site a gradient or an asymmetry that the structure's symmetry forbids. Where it makes a site's atoms differ, the largest is given. An NQR line leaves out the hyperfine field of that order, which would split it.", "The remaining notes are on the crystal's structure and ground state.", "r²SCAN can choose the wrong magnetic order, or give one to a crystal that really has none."], "caution": "The crystal's structure or ground state is in some doubt; see the notes after the results.", "values": {"sites": {"Ag": {"Vzz_1e21_V_per_m2": 0.0}, "In": {"Vzz_1e21_V_per_m2": 0.0}, "Cr": {"Vzz_1e21_V_per_m2": -1.23, "asymmetry": 0.0, "isotope": "53Cr", "quadrupole_coupling_size_MHz": 4.45, "highest_NQR_line_MHz": 2.23}, "S1": {"Vzz_1e21_V_per_m2": 6.76, "asymmetry": 0.0, "Vzz_axis": "along ⟨111⟩ (towards a neighbouring In)", "isotope": "33S", "quadrupole_coupling_size_MHz": 11.3, "highest_NQR_line_MHz": 5.67}, "S2": {"Vzz_1e21_V_per_m2": 0.5, "asymmetry": 0.0, "Vzz_axis": "along ⟨111⟩ (towards a neighbouring Ag)", "isotope": "33S", "quadrupole_coupling_size_MHz": 0.839, "highest_NQR_line_MHz": 0.419}}}, "structure": {"cell": {"a": 10.245}, "sites": [["Ag", "4a", 0, 0, 0], ["In", "4c", 0.25, 0.25, 0.25], ["Cr", "16e", 0.6291, 0.6291, 0.6291], ["S", "16e", 0.3891, 0.3891, 0.3891], ["S", "16e", 0.8606, 0.8606, 0.8606]], "relaxed_in": "r²SCAN", "starting_structure": "a calculated one from the Materials Project"}, "ground_state": {"method": "r²SCAN", "program": "dft", "energy_above_hull_meV_per_atom": 0, "magnetic_order": "ferromagnetic"}, "notes_on_the_results": {"notes": ["By Löwdin's projections, S1's p orbital along the axis of Vzz holds 1.46 electrons, and the two across it 1.64 each on average; S2's p orbital along the axis of Vzz holds 1.60 electrons, and the two across it 1.57 each on average. These counts move charge from anions to cations, so they compare only between sites with like neighbours, and to about 0.03 electron. In our tests an imbalance of under 0.2 electron followed the gradient poorly.", "The remaining notes are on the crystal's structure and ground state.", "The gap depends on the magnetic order: on the k-points of the final runs in r²SCAN, an order with opposed spins at +5.1 meV per Cr has a gap about 0.7 eV wider than the given order's.", "Without a U, the gap in r²SCAN of a compound with moments on an open d shell can be several times too narrow."]}, "run_times": {"this_property": ["r²SCAN single point with electric field gradients (14 atoms, 6×6×6 k-mesh, spin-polarised): 56 s on 4 vCPUs (AMD EPYC).", "r²SCAN single point (14 atoms, 6×6×6 k-mesh, spin-polarised): 62 s on 4 vCPUs (AMD EPYC).", "Together these used 7.9 vCPU-minutes."]}}